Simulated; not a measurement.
{"formula": "NbGe", "space_group": "P2_12_12_1", "property": "relaxed structure and formation energy", "method": {"name": "r²SCAN", "program": "dft", "known_error": "On alloys and other crystals with few anions or none in our tests, it missed measured formation enthalpies by 0.05 eV per atom and volumes by 1.5% on average. Its competing phases and elements may have used any of our builds. Put on one zero, their energies agreed within 0.13 meV per atom in nine of ten, but about one magnetic run in fifty ended in another state."}, "notes": ["A learned potential took the relaxation's first steps, and DFT finished it. No distortion of lower symmetry was looked for, except any that an order of spins or orbitals brings, so the crystal may be unstable against one.", "The hull is built from a list of measured and predicted phases of these elements, in the same method. Most of those were relaxed by a learned potential and then loosely by DFT, which in a few left the potential's cell as it was.", "In our tests the cohesive energies of 22 transition metals missed by 0.4 eV per atom on average, and a compound carries its elements' errors in proportion.", "The states at the Fermi level are averaged over about 0.1 eV.", "A label such as Nb1 counts that element's sites, in the structure's order.", "The formation energy is relative to bcc Nb and diamond Ge."], "values": {"formation_energy_eV_per_atom": -0.385, "energy_above_hull_meV_per_atom": 73, "cohesive_energy_eV_per_atom": 5.54, "band_gap_eV": 0.0, "states_at_fermi_level_per_eV_per_atom": 0.32, "unenhanced_sommerfeld_coefficient_mJ_per_K2_per_mol_of_atoms": 0.76, "density_g_per_cm3": 8.13, "volume_Å3_per_atom": 16.9, "magnetic_order": "none", "dimensions_of_bonding": 3, "is_polar": false, "nearest_neighbours_Å": {"Nb–Ge": 2.58, "Ge–Ge": 2.63}, "neighbours": {"Nb1": "6 Ge at 2.63 to 2.74 Å and 7 Nb at 3.06 to 3.47 Å", "Nb2": "7 Ge at 2.58 to 2.96 Å and 7 Nb at 3.06 to 3.47 Å", "Ge1": "6 Nb at 2.58 to 2.69 Å and 4 Ge (1 at 2.63, 1 at 3.11 and 2 at 3.19 Å)", "Ge2": "4 Ge (1 at 2.63, 2 at 3.05 and 1 at 3.11 Å) and 7 Nb at 2.63 to 2.96 Å"}, "lowest_mixture_of_other_formulas": [{"formula": "Nb5Ge3", "space_group": "I4/mcm", "share_of_atoms": 0.571, "formation_energy_eV_per_atom": -0.555, "structure_is_from": "Alexandria"}, {"formula": "NbGe2", "space_group": "P6_222", "share_of_atoms": 0.429, "formation_energy_eV_per_atom": -0.329, "structure_is_from": "the Materials Project"}], "energy_above_that_mixture_meV_per_atom": 73}, "structure": {"cell": {"a": 5.097, "b": 5.65, "c": 9.393}, "sites": [["Nb", "4a", 0.1052, 0.1039, 0.221], ["Nb", "4a", 0.1307, 0.3835, 0.5472], ["Ge", "4a", 0.1034, 0.5374, 0.8059], ["Ge", "4a", 0.1532, 0.8895, 0.4684]], "relaxed_in": "r²SCAN", "before_relaxation": {"source": "a calculated one from the Alexandria database", "space_group": "P2_12_12_1", "cell": {"a": 5.129, "b": 5.666, "c": 9.461}, "sites": [["Nb", "4a", 0.1043, 0.104, 0.2207], ["Nb", "4a", 0.1333, 0.3827, 0.5466], ["Ge", "4a", 0.1018, 0.5367, 0.8053], ["Ge", "4a", 0.1579, 0.8874, 0.4669]]}}, "notes_on_the_results": {"notes": ["Another structure of this formula, one from Alexandria in space group P2_13, lies 4 meV per atom below the crystal, which counts as a tie, and has nearly the same volume.", "No lower state came from starting with parallel spins."]}, "run_times": {"relaxation_and_ground_state": ["The learned potential PET-MAD, first guess at the structure, which DFT may not use (16 atoms): 9 s on 4 vCPUs (Intel Xeon).", "r²SCAN single point, 2 runs (16 atoms): 21 s (36 k-points, spin-polarised) and 45 s (120 k-points, light settings) on 4 vCPUs.", "r²SCAN single point, 3 runs (16 atoms): from 10 s (120 k-points, spin-polarised, light settings) to 16 s (336 k-points) on 16 vCPUs (AMD EPYC), summing to 37 s.", "r²SCAN relaxation (16 atoms, 144 k-points, 7 steps): 19 s on 16 vCPUs (AMD EPYC).", "r²SCAN single point with band energies (16 atoms, 180 k-points, bands at 165 k-points): 26 s on 16 vCPUs (AMD EPYC).", "Together these used 27 vCPU-minutes."]}}